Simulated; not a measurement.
{"formula": "ZnNiAlO4", "space_group": "C2/c", "property": "electronic permittivity and Born charges", "method": {"name": "HSE06 perturbation theory, with the ions held, on the structure from r²SCAN+U (U = 2.4 eV on Ni), in its magnetic order and averaged over that order's domains", "program": "dft", "known_error": "In our tests of HSE06 on 15 magnetic insulators, beside four in which it gave no value or didn't finish, the electronic permittivity was typically 6% from the measured one, and no crystal's mean error was much over 10%, except in two compounds of Eu, whose values were 20 and 51% too high."}, "notes": ["The indices and the reflectance, at normal incidence, hold well below the gap and above the vibrations, and the polarisability is by Clausius and Mossotti's relation. A single permittivity is a mean over directions, and the single index and the reflectance follow from the mean electronic permittivity. The principal indices are listed lowest first, and the birefringence is their spread.", "Tensors have x along a and y in the plane of a and b, and a Born tensor is that of the atom at its site's listed position, with a row for each direction of the field. An element's sites are numbered in the structure's order.", "The structure's stability wasn't tested in HSE06.", "The remaining notes are on the crystal's structure and ground state.", "In our tests on oxides, the gap in r²SCAN with a U missed measured ones by 0.5 eV on average, and was about as often too wide as too narrow.", "r²SCAN+U can choose the wrong magnetic order, or give one to a crystal that really has none.", "With a U, an order of the d orbitals can distort a crystal far more than it really does."], "caution": "Some of these results are doubtful; see the notes after them.", "values": {"electronic_permittivity": 4.56, "refractive_index": 2.14, "principal_refractive_indices": [2.012, 2.152, 2.236], "birefringence": 0.223, "reflectance_below_the_gap": 0.131, "electronic_polarisability_Å3_per_formula_unit": 8.72, "electronic_permittivity_tensor": [[4.96, 0, 0.2], [0, 4.63, 0], [0.2, 0, 4.09]], "born_charges_e": [{"site": "Zn", "mean": 2.29, "tensor": [[2.39, 0, -0.42], [0, 2.35, 0], [-0.15, 0, 2.14]]}, {"site": "Ni", "mean": 2.2, "tensor": [[2.34, 0.54, 0.81], [0.42, 2.09, 0.2], [0.41, 0.27, 2.17]]}, {"site": "Al", "mean": 2.95, "tensor": [[2.9, 1.06, -0.07], [1.03, 2.94, -1.0], [-0.07, -0.36, 3.01]]}, {"site": "O1", "mean": -1.88, "tensor": [[-2.27, 0.02, 0.01], [-0.12, -1.5, 0.02], [0.03, -0.07, -1.88]]}, {"site": "O2", "mean": -1.84, "tensor": [[-1.55, -0.09, -0.17], [0.09, -2.19, 0.09], [-0.13, 0.01, -1.78]]}]}, "structure": {"cell": {"a": 8.001, "b": 8.002, "c": 5.756, "beta": 133.04}, "sites": [["Zn", "4e", 0, 0.3816, 0.25], ["Ni", "4c", 0.25, 0.25, 0], ["Al", "4a", 0, 0, 0], ["O", "8f", 0.0113, 0.2339, 0.9935], ["O", "8f", 0.2181, 0.0119, 0.9595]], "relaxed_in": "r²SCAN+U (U = 2.4 eV on Ni)", "starting_structure": "a guess, made by putting other elements into a structure that a learned potential had relaxed, and scaling its cell"}, "ground_state": {"method": "r²SCAN+U", "program": "dft", "energy_above_hull_meV_per_atom": 0, "magnetic_order": "antiferromagnetic", "kind_of_order_is_decided_in_this_method": false}, "notes_on_the_results": {"notes": ["Where the gap without exact exchange is narrow or closed, as it is here, HSE06's electronic permittivity can be far off.", "The remaining notes are on the crystal's structure and ground state.", "The crystal's relaxation began in space group Imma with 14 atoms in the primitive cell, and didn't keep that symmetry.", "Against the structure on which the magnetic orders were first compared, the lowest one's relaxation strains the crystal by up to 3.0% and shifts atoms by up to 0.07 Å."]}, "run_times": {"this_property": ["HSE06 single point (14 atoms, 60 k-points, spin-polarised): 3.8 min on 16 vCPUs (AMD EPYC).", "HSE06 DFPT permittivity and Born charges with their ground state (14 atoms, 60 k-points, further k-points of its own for the field's response, spin-polarised): 5.9 min on 32 vCPUs (AMD EPYC).", "Together these used 4.1 vCPU-hours."]}}